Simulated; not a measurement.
{"formula": "Ru4Rh2Pt3", "space_group": "C2/m", "property": "optical response and colour of a metal", "method": {"name": "r²SCAN", "program": "dft", "known_error": "In our tests on 21 metals, its reflectance near 633 nm missed the measured one by 4 percentage points in the median, but by 19 to 28 in copper, TiN and AuAl₂, and in an earlier test by 38 in VN."}, "notes": ["The spectrum is that of independent particles, without local fields or spin–orbit coupling. The free electrons' damping isn't calculated, but taken as 0.1 eV. The transitions between bands are smeared by 0.1 eV, and their lifetimes, which would smooth peaks and dips, are left out.", "A reflectance is a flat surface's at normal incidence, and the colour is that of its mirror reflection in daylight. They and ε are means over polarisations. The film is free-standing and has that mean ε, and the sunlight is AM1.5G. The sphere is far smaller than the wavelength, and a value for a range is a mean over photon energy.", "The lowest plasmon is taken as the first energy at which ε₁ rises through zero with an ε₂ under 2, or under 5 if that zero is sharp."], "structure": {"cell": {"a": 11.575, "b": 3.816, "c": 6.074, "beta": 108.5}, "sites": [["Ru", "4i", 0.1177, 0, 0.6752], ["Ru", "4i", 0.3252, 0, 0.0022], ["Rh", "4i", 0.2253, 0, 0.3317], ["Pt", "2a", 0, 0, 0], ["Pt", "4i", 0.4454, 0, 0.6667]], "relaxed_in": "r²SCAN", "starting_structure": "a calculated one from the Alexandria database"}, "values": {"unscreened_plasma_energy_of_free_electrons_eV": 5.64, "least_unscreened_plasma_energy_over_polarisations_eV": 5.41, "polarisation_of_plasmon_and_onset": "none, as they are those of the mean ε", "lowest_plasmon_eV": null, "interband_onset_eV": null, "reflectance_percent": {"450 nm": 77, "550 nm": 79, "633 nm": 79, "650 nm": 80}, "permittivity_at_633_nm": {"ε1": -33, "ε2": 40}, "interband_ε2": {"0.5 eV": 202, "0.75 eV": 162, "1 eV": 116, "1.25 eV": 82, "1.5 eV": 62, "2 eV": 39, "3 eV": 18, "5 eV": 4.8}, "plasmonic_quality_−ε1/ε2_at_633_nm": 0.82, "colour_CIELAB": {"L*": 91, "a*": 0, "b*": 1, "C*": 1}, "sunlight_absorbed_by_an_opaque_piece_percent": 20, "daylight_through_a_10_nm_film_percent": 8, "width_of_hyperbolic_range_eV": 0.0, "absorption_of_a_small_sphere_in_water_um2_per_um3": {"400 to 700 nm": 6.1, "700 to 1350 nm": 1.5}, "mean_interband_ε2_from_800_to_2500_nm": 119}, "ground_state": {"method": "r²SCAN", "program": "dft", "energy_above_hull_meV_per_atom": 24, "magnetic_order": "none"}, "notes_on_the_results": {"notes": ["The free electrons' plasma energy is 5.64 eV (5.9 at 5° from c, 5.6 along b and 5.4 nearly perpendicular to the bc plane). The mean ε₁ first rises through zero at 9.21 eV, but with an ε₂ of 2.2 that is too damped to count as a plasmon. With such a loss a zero counts only if its width is under a fifth of its energy, and this one's width is 3.59 eV. The mean ε has no plasmon up to 24 eV.", "The mean ε₂ of the transitions between bands is already over 1 at 0.3 eV, the lowest energy that is looked at, so no onset is given.", "At 633 nm, depending on the polarisation, the reflectance runs from 78 to 80%, a contrast of 2 points.", "The absorption of a small sphere of it in water has no strong, clear peak between 0.5 and 5 eV, but rises to 62 μm² per μm³ by 5 eV. The sphere's plasmon needs ε₁ near −3.5 and a small ε₂."]}, "run_times": {"this_property": ["r²SCAN single point with independent-particle optics (9 atoms, 525 k-points, 163 bands, k·p interpolation between the k-points): 3.4 min on 4 vCPUs (AMD EPYC)."]}}